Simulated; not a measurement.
{"formula": "CuI", "space_group": "F-43m", "property": "the elastic constants, and the bulk, shear and Young's moduli", "method": {"name": "small strains, starting from the crystal as relaxed in r²SCAN", "program": "our DFT code", "run_in": "r²SCAN", "as_run": ["Our DFT code strained the relaxed crystal, in r²SCAN."], "in_general": "The cell is strained slightly along each independent direction, its atoms are relaxed, and the elastic constants are read from the stresses, in the ground state's own method and magnetic order. The moduli are Hill's means for a dense polycrystal at 0 K. They say how a perfect crystal gives at first, and nothing of when it yields or breaks. Our DFT code, VASP or ABINIT gives the forces and stresses, and our own scripts fit the constants to them. Outside our DFT code they also relax the atoms, and they correct VASP's stress for its cutoff."}, "notes": ["Our DFT code strained the relaxed crystal, in r²SCAN."], "structure": {"cell": {"a": 6.023}, "sites": [["Cu", "4a", 0, 0, 0], ["I", "4c", 0.25, 0.25, 0.25]], "relaxed_in": "r²SCAN", "starting_structure": "a measured one from the Crystallography Open Database"}, "values": {"bulk_modulus_in_GPa": 44, "shear_modulus_in_GPa": 16, "Young's_modulus_in_GPa": 42}, "notes_on_the_results": {"notes": ["Elastic constants in GPa (atoms relaxed under strains of about 1%): C₁₁ = 55.9, C₁₂ = 37.7, C₄₄ = 22.8.", "A polycrystal, by Hill's mean: bulk modulus 43.8 GPa, shear modulus 15.8 GPa, Young's modulus 42.2 GPa, Poisson's ratio 0.34."]}, "run_times": {"this_calculation": ["Our DFT code, r²SCAN relaxation in a fixed cell for the elastic constants, 2 runs (2 atoms, 7×7×7 k-mesh, 3 steps): 12 s each on 4 vCPUs (Intel Xeon)."]}}